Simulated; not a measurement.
{"formula": "CsF", "space_group": "Fm-3m", "property": "the formation energy and the cohesive energy", "method": {"name": "the RPA on formation and cohesion, starting from the crystal as relaxed in r²SCAN", "program": "VASP 6.6.1", "as_run": ["VASP calculated the energy by the RPA, with exact exchange, on r²SCAN's orbitals, for the structure that r²SCAN relaxed, and moved no atom."], "by_quantity": ["formation energy: RPA"], "in_general": "Exact exchange plus correlation in the random-phase approximation (RPA), on r²SCAN's orbitals, for the relaxed crystal, its elements and most free atoms, without vibrations. It takes metals and magnets. In our tests it missed 41 measured formation enthalpies by 0.05 eV per atom on average, and r²SCAN by 0.07. Twelve light insulators' cohesive energies were 0.1 to 0.4 eV per atom below the measurements in Goldzak et al. (2022). VASP gives the exchange and correlation energies. In a second check, our DFT code repeats them for the crystal and most elements, but no free atom. Our own scripts combine and extrapolate runs with several cutoffs, k-meshes, boxes and frozen cores.", "caveats": ["In our tests the RPA bound most nonmagnetic oxides and fluorides too weakly, usually by under 0.1 eV per atom, and at worst by about 0.2.", "The error is judged from the changes with the k-mesh and from tests against a second program. It leaves out the RPA's own error.", "The RPA's orbitals, r²SCAN's and not PBEsol's, were chosen here partly because they matched measured energies and volumes slightly better, in tests that may have included this crystal."]}, "notes": ["VASP calculated the energy by the RPA, with exact exchange, on r²SCAN's orbitals, for the structure that r²SCAN relaxed, and moved no atom.", "The error is judged from the changes with the k-mesh and from tests against a second program. It leaves out the RPA's own error. Between two forms of one formula the elements cancel, which usually leaves an error of 0.01 to 0.025 eV per atom. The calculations went as far as 125 k-points for CsF."], "values": {"formation_energy_by_the_RPA_in_eV_per_atom": -2.85, "cohesive_energy_by_the_RPA_in_eV_per_atom": null}, "structure": {"cell": {"a": 6.012}, "sites": [["Cs", "4a", 0, 0, 0], ["F", "4b", 0.5, 0.5, 0.5]], "relaxed_in": "r²SCAN", "starting_structure": "a measured one from the Crystallography Open Database"}, "notes_on_the_results": {"notes": ["Formation energy by the RPA: −2.85 ± 0.03 eV per atom, from bcc Cs (space group Im-3m) and F₂ molecules, whose energies were found beforehand. Solid Cs is as r²SCAN+rVV10 relaxed it.", "r²SCAN itself gives a formation energy of −2.856 eV per atom. In our tests the RPA bound most nonmagnetic oxides and fluorides too weakly, usually by under 0.1 eV per atom, and at worst by about 0.2.", "There is no cohesive energy by the RPA, since this set-up has no energy for a free atom of Cs. r²SCAN itself gives a cohesive energy of 3.64 eV per atom."], "on_the_method": {"uncertainty_of_the_calculation": {"formation energy": "0.03 eV per atom"}}}, "run_times": {"this_calculation": ["Choice of k-meshes: 2 s on 4 vCPUs (Intel Xeon).", "VASP, r²SCAN ground state, 4 runs (2 atoms): from 19 s (3×3×3 k-mesh) to 48 s (864 k-points) on 16 vCPUs, summing to 2.0 min.", "VASP, RPA@r²SCAN total energy with its ground state (2 atoms, 3×3×3 k-mesh, 540 eV cutoff, all bands, 360 eV response cutoff): 3.2 min on 16 vCPUs (Intel Xeon).", "VASP, RPA@r²SCAN total energy at reduced cutoffs with its ground state, 3 runs (2 atoms, 400 eV cutoff, bands to 220 eV, 150 eV response cutoff): from 33 s (3×3×3 k-mesh) to 1.8 min (5×5×5 k-mesh) on 16 vCPUs, summing to 3.3 min.", "Together these used 2.3 vCPU-hours."]}}